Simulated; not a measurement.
{"formula": "LiYSiO4", "space_group": "Pnma", "property": "large polarons", "method": {"name": "r²SCAN, by Fröhlich's model and Feynman's solution of it, from the band masses, the Born charges and the vibrations at Γ", "program": "dft", "known_error": "In our tests on six simple semiconductors and halides, the electrons' coupling lay within 20% of the value that follows from measurements in five (listed by Devreese, arXiv:cond-mat/0004497) and was half of it in CuCl (whose measured phonon we took from memory), and holes, edges of d or f bands and compounds of Pb, Bi or Po weren't tested."}, "notes": ["The remaining notes are on the crystal's structure and ground state.", "The gap in r²SCAN is typically 20 to 30% too narrow, by our tests."], "caution": "Some of these results are doubtful; see the notes after them.", "structure": {"cell": {"a": 10.787, "b": 6.33, "c": 4.902}, "sites": [["Li", "4a", 0, 0, 0], ["Y", "4c", 0.2218, 0.25, 0.4659], ["Si", "4c", 0.4148, 0.25, 0.9059], ["O", "4c", 0.0528, 0.25, 0.7243], ["O", "4c", 0.4062, 0.25, 0.2332], ["O", "8d", 0.1594, 0.5484, 0.2649]], "relaxed_in": "r²SCAN", "starting_structure": "a calculated one from the Materials Cloud three-dimensional crystals database, as copied in the data set Massive Atomic Diversity"}, "values": {"electron_frohlich_coupling": null, "electron_polaron_binding_meV": null, "electron_polaron_mass_m_e": null, "hole_frohlich_coupling": null, "hole_polaron_binding_meV": null, "hole_polaron_mass_m_e": null, "mean_longitudinal_polar_phonon_meV": null}, "ground_state": {"method": "r²SCAN", "program": "dft", "energy_above_hull_meV_per_atom": 16, "magnetic_order": "none"}, "notes_on_the_results": {"notes": ["A vibration at Γ is imaginary, at 45i cm⁻¹, so the crystal would distort. That vibration's kinetic energy is 71% Li and 24% O. The model can't be solved with that vibration. ε∞, which doesn't depend on the vibrations, is 3.00.", "The remaining notes are on the crystal's structure and ground state.", "The crystal lies 16 meV per atom above another structure of this formula, one from the Materials Project in space group P2_1/c."]}, "run_times": {"this_property": ["r²SCAN DFPT Γ-point phonons, permittivity and Born charges with their ground state (28 atoms, 36 k-points, further k-points of its own for the field's response): 81 s on 16 vCPUs (Intel Xeon).", "r²SCAN single point with band energies, 3 runs (28 atoms, 36 k-points): from 9 s (bands at 17 k-points) to 16 s (bands at 56 k-points) on 16 vCPUs, summing to 38 s.", "r²SCAN single point with band energies, 2 runs (28 atoms, 36 k-points): 19 s (bands at 4 k-points) and 25 s (bands at 14 k-points) on 4 vCPUs (Intel Xeon).", "Together these used 35 vCPU-minutes."]}}